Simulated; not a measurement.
{"formula": "LiCrSnS4", "space_group": "Imma", "property": "lattice thermal conductivity", "of": {"temperature_K": 600}, "method": {"name": "the phonons' Boltzmann equation with three-phonon, four-phonon and isotope scattering but none by spins, and wave-like tunnelling between branches, on forces from r²SCAN", "program": "The DFT code, phono3py 4.13 and FourPhonon 1.3, with our own scripts for the force constants", "known_error": "In our test of r²SCAN near 300 K on 44 crystals that are bonded in three dimensions, it lay typically 13% above single crystals' measured values and 50% above polycrystals', and one in ten was off by a factor of 2. None of those was a metal or a magnet, or held hydrogen."}, "notes": ["The crystal is taken as perfectly ordered, and any mixing of its elements on one kind of site, as in a solid solution, would usually lower the conductivity, and greatly if their masses differ widely.", "The conductivity is a mean over directions, for the perfect lattice as it is at 0 K, whether or not that survives to this temperature.", "The force constants were fitted to the forces in 50 randomly displaced supercells, with Born charges found by perturbation theory with PBEsol+U, on the crystal as relaxed in that, with a U of 2.8 eV on Cr.", "The forces are those of the antiferromagnetic state that was calculated, at 0 K. Heat that the spins carry is left out, and so is their scattering of phonons. That scattering would lower the lattice's part, above all where the spins are disordered. In our test at 300 K, MnF₂, MnO and MnTe, and NiO and Fe₂O₃ with a U, came out at 0.7 to 1.4 times their measured conductivities, but Cr₂O₃ at 3.4 times.", "The strongest bonds set the cubic forces' share, which says little of a loosely held atom.", "The carriers' medians are weighted by the heat that each mode carries, and that of the free path needn't be the product of the other two. These medians follow whichever modes still carry the heat, so more scattering can raise them.", "Branches are counted from the lowest at each wavevector.", "The phonons' mesh has 630 wavevectors, and a listed mode's share of the heat is that of all its equivalent wavevectors together. The modes nearest Γ also stand for the longer waves that the mesh misses, so their shares, and those of the lowest frequencies, depend on the mesh.", "Tunnelling between branches is in the conductivity, and is left out of the shares of the heat and of the medians.", "An element's sites are numbered in the order in which the structure lists them.", "The heat capacity and the diffusivity too are the vibrations' alone.", "Wavevectors q are in the reciprocal axes of the conventional cell.", "The values leave out spin–orbit coupling.", "The remaining notes are on the crystal's structure and ground state.", "r²SCAN can choose the wrong magnetic order, or give one to a crystal that really has none."], "caution": "The crystal's structure or ground state is in some doubt; see the notes after the results.", "values": {"conductivity_W_per_m_K": 4.7, "conductivity_by_axis_W_per_m_K": {"a": 5.0, "b": 4.7, "c": 4.5}, "isotopically_pure_conductivity_W_per_m_K": 4.8, "conductivity_in_100_nm_grains_W_per_m_K": 3.0, "conductivity_by_axis_within_one_100_nm_grain_W_per_m_K": {"a": 3.3, "b": 3.1, "c": 2.7}, "frequency_below_which_heat_is_carried_in_100_nm_grains_cm-1": {"50%": 64, "90%": 208}, "percent_of_heat_by_the_lowest_three_branches_in_100_nm_grains": 63, "lattice_thermal_diffusivity_mm2_per_s": 2.3, "isochoric_heat_capacity_MJ_per_m3_K": 2.03, "heat_carriers": {"median_free_path_nm": 49, "median_speed_km_per_s": 2.8, "median_lifetime_ps": 16, "percent_of_heat_capacity_that_carries_half_the_heat": 0.69}, "frequency_below_which_heat_is_carried_cm-1": {"50%": 51, "90%": 152}, "percent_of_heat_by_frequency_cm-1": {"0 to 25": 13, "25 to 50": 35, "50 to 75": 26, "75 to 100": 9, "100 to 125": 5, "125 to 150": 2, "150 to 175": 1, "175 to 200": 2, "200 to 225": 1, "225 to 250": 1, "over 250": 4}, "percent_of_heat_by_branch": {"1": 21, "2": 33, "3": 22, "4": 5, "5": 3, "6": 3, "7 to 42": 14}, "modes_that_carry_the_most_heat": [{"branch": 3, "at": "q = (1/9, 0, 1/5)", "equivalent_wavevectors": 4, "frequency_cm-1": 45, "speed_km_per_s": 5.2, "lifetime_ps": 31, "percent_of_heat": 2.9}, {"branch": 3, "at": "q = (1/9, 0, 0)", "equivalent_wavevectors": 2, "frequency_cm-1": 28, "speed_km_per_s": 5.2, "lifetime_ps": 62, "percent_of_heat": 2.6}, {"branch": 2, "at": "q = (1/9, 1/7, 1/5)", "equivalent_wavevectors": 8, "frequency_cm-1": 34, "speed_km_per_s": 3.3, "lifetime_ps": 37, "percent_of_heat": 2.4}, {"branch": 3, "at": "q = (1/9, 1/7, 1/5)", "equivalent_wavevectors": 8, "frequency_cm-1": 55, "speed_km_per_s": 4.5, "lifetime_ps": 18, "percent_of_heat": 2.3}, {"branch": 3, "at": "q = (0, 0, 1/5)", "equivalent_wavevectors": 2, "frequency_cm-1": 33, "speed_km_per_s": 5.0, "lifetime_ps": 40, "percent_of_heat": 2.1}, {"branch": 3, "at": "q = (0, 1/7, 0)", "equivalent_wavevectors": 2, "frequency_cm-1": 35, "speed_km_per_s": 5.4, "lifetime_ps": 34, "percent_of_heat": 2.1}, {"branch": 2, "at": "q = (0, 0, 1/5)", "equivalent_wavevectors": 2, "frequency_cm-1": 22, "speed_km_per_s": 3.2, "lifetime_ps": 92, "percent_of_heat": 2.1}, {"branch": 1, "at": "q = (1/9, 1/7, 0)", "equivalent_wavevectors": 4, "frequency_cm-1": 27, "speed_km_per_s": 3.3, "lifetime_ps": 58, "percent_of_heat": 2.1}], "heat_capacity_weighted_anharmonic_linewidth_percent_of_frequency": 2.2, "cubic_forces_at_classical_thermal_displacements_percent_of_harmonic": 25, "four_phonon_percent_of_heat_carrying_phonons_scattering": 9, "tunnelling_percent_of_conductivity": 6}, "structure": {"cell": {"a": 7.212, "b": 7.449, "c": 10.303}, "sites": [["Li", "4e", 0, 0.25, 0.6358], ["Cr", "4c", 0.25, 0.25, 0.25], ["Sn", "4a", 0, 0, 0], ["S", "8h", 0, 0.0297, 0.2458], ["S", "8i", 0.2453, 0.25, 0.0141]], "relaxed_in": "r²SCAN", "starting_structure": "a calculated one, made by putting other elements into a structure from the Materials Project or the Crystallography Open Database and relaxing it with the learned potential PET-OMat"}, "ground_state": {"method": "r²SCAN", "program": "dft", "energy_above_hull_meV_per_atom": 0, "magnetic_order": "antiferromagnetic"}, "notes_on_the_results": {"notes": ["The conductivity would be 11% higher without four-phonon scattering, and unchanged in the relaxation-time approximation.", "Our own correction for the longest sound waves, which phono3py's mesh samples poorly, gives 13% of the conductivity.", "The grains' walls are taken to scatter every phonon. The conductivity in grains includes 0.26 W/(m K) of tunnelling, which was calculated again with the walls' scattering added to the modes' widths. The values by axis within one grain include tunnelling.", "Tunnelling isn't calculated again for the mean values without four-phonon scattering and with one isotope of each element, but is held at 0.26 W/(m K).", "By the fitted force constants, the lowest optical mode at Γ is 75 cm⁻¹, moving the atoms mostly along a, with 81% of its kinetic energy on Sn and 16% on S (13% on S2); and the lowest mode of the waves that double the cell, at q = (0, 1/2, 1/2), is 51 cm⁻¹, moving the atoms mostly along a, with 48% of its kinetic energy on Sn, 36% on S (18% on S2 and 17% on S1) and 16% on Cr. A mode can be low because its atoms are heavy, so these shares needn't show which atom is held most loosely.", "A separate calculation of its harmonic spectrum, by frozen waves, found no imaginary mode at its own wavevectors.", "The remaining notes are on the crystal's structure and ground state.", "Without a U, the gap in r²SCAN of a compound with moments on an open d shell can be several times too narrow."]}, "run_times": {"this_property": ["Drawing of randomly displaced supercells: 2 s on 4 vCPUs (AMD EPYC).", "r²SCAN single point, 54 runs (spin-polarised): from 17 s (84 atoms, 4 k-points) to 3.5 min (140 atoms, 9 k-points) on 16 vCPUs, summing to 74 min.", "PBEsol+U single point (28 atoms, 24 k-points, spin-polarised): 40 s on 4 vCPUs (Intel Xeon).", "PBEsol+U single point, 2 runs (28 atoms, spin-polarised): 41 s (72 k-points) and 42 s (96 k-points) on 16 vCPUs (Intel Xeon).", "PBEsol+U relaxation (28 atoms, 36 k-points, spin-polarised, 5 steps): 30 s on 16 vCPUs (Intel Xeon).", "PBEsol+U single point with band energies, 2 runs (28 atoms, 72 k-points, spin-polarised): 48 s (bands at 27 k-points) and 49 s (bands at 70 k-points) on 16 vCPUs (Intel Xeon).", "PBEsol+U DFPT permittivity and Born charges with their ground state (28 atoms, 54 k-points, further k-points of its own for the field's response, spin-polarised): 4.1 min on 16 vCPUs (Intel Xeon).", "phono3py and FourPhonon, phonon Boltzmann transport with three-phonon scattering and randomly sampled four-phonon processes, after a fit of force constants to given forces (14 atoms, 630 three-phonon q-points): 4.9 min on 16 vCPUs (AMD EPYC).", "Together these used 23 vCPU-hours."]}}